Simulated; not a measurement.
{"formula": "UO3", "space_group": "Pm-3m", "property": "point defect", "of": {"defect": "interstitial U"}, "method": {"name": "HSE06 supercell at one k-point, with the atoms held where r²SCAN left them after a search in PBEsol, and corrected for its size", "program": "VASP 6.6.1, with our DFT code for the band gap and the permittivities, and pydefect 0.10.1 for the correction"}, "notes": ["The remaining notes are on the crystal's structure and ground state.", "A real form can lie above another if it is made at high pressure or temperature. DFT can also misrank two forms, as r²SCAN puts rutile above anatase, and hcp Co above bcc.", "Where empty 5f levels set the gap, that in r²SCAN can be far narrower than a hybrid functional's, and we haven't tested it against measurement.", "With spin–orbit coupling a gap in r²SCAN is usually too narrow, so it needn't be nearer the real one than the gap without."], "caution": "Some of these results are doubtful; see the notes after them.", "values": {"stable_charges": null, "transition_levels": null}, "structure": {"cell": {"a": 4.14}, "sites": [["U", "1a", 0, 0, 0], ["O", "3d", 0.5, 0, 0]], "relaxed_in": "r²SCAN", "starting_structure": "a measured one from the Crystallography Open Database"}, "ground_state": {"method": "r²SCAN", "program": "our DFT code", "energy_above_hull_meV_per_atom": 19, "magnetic_order": "none"}, "notes_on_the_results": {"notes": ["The perfect crystal gains by a distortion that a defect or a carrier set off in another calculation, so it is probably unstable at 0 K, and these numbers are for the undistorted form.", "Charges from +6 to +2 were calculated, in a supercell of 48 atoms whose images lie 10.1 Å apart. There, at one mean-value k-point, away from Γ, VASP relaxed 13 defect structures with PBEsol, and then, with r²SCAN, the best at each charge that the defect held. A relaxation stops, often at its first step in the second functional, once it is predicted to gain under 4 meV more in the first or 8 meV in the second, and that gain is counted. One that runs out of steps may have up to 50 meV left. The size correction (after Kumagai and Oba) uses a static permittivity of 23.", "VASP then ran HSE06 on five of the defect's structures and on the perfect cell, with the atoms held. Those are the states that were stable in r²SCAN or might become so, with any other spin that lay lowest in PBEsol but that neither of the two could hold, and the hybrid hasn't tested any other charge. The valence-band top is the perfect cell's highest level, moved by r²SCAN's step from its k-point to the true top, and the gap of 3.2 eV is HSE06's by our DFT code. These values leave out spin–orbit coupling, which narrows the ground state's gap by 0.84 eV.", "Its levels in HSE06 aren't settled, since not every run finished soundly.", "Counting from the valence-band top, the study from r²SCAN's energies, in the same gap, has (+6/+5) at 1.55 eV; (+5/+3) at 1.86 eV; (+3/+2) not settled; (+2/+1) not settled; (+1/0) not settled. Not all of that study's levels are settled.", "These further numbers aren't settled. By HSE06's own states, at +6, +5, +4 and +3, (+6/+5) lies 1.40 eV above the valence-band top, and (+5/+3) lies 1.44 eV below the conduction-band bottom.", "The remaining notes are on the crystal's structure and ground state.", "The crystal lies 19 meV per atom above another structure of this formula, one from our own calculations in space group I4/mmm."], "on_the_method": {"known_error": "This sort of defect wasn't checked systematically, but donors' levels deeper than 0.1 eV were 0.3 eV from measured ones on average, and anion vacancies' 0.5 eV."}}, "run_times": {"this_property": ["Our DFT code, r²SCAN single point (4 atoms, 128 k-points): 2 s on 4 vCPUs (AMD EPYC).", "Our DFT code, HSE06 single point (4 atoms, 128 k-points): 5 s on 16 vCPUs (Intel Xeon).", "Our DFT code, r²SCAN single point with band energies (4 atoms, 256 k-points, bands at 4 k-points): 6 s on 4 vCPUs (Intel Xeon).", "Our DFT code, r²SCAN DFPT Γ-point phonons, permittivity and Born charges with their ground state (4 atoms, 256 k-points, 256-point k-mesh for the field's response in a reduced basis, 800-point k-mesh for the sum of the electric susceptibility): 91 s on 4 vCPUs (Intel Xeon).", "pydefect, finite-size charge corrections, 23 runs: 1 to 3 s each on 4 vCPUs, summing to 46 s.", "Its runs, timed or not, include those on the perfect crystal, and the semilocal search for the defect's structures."]}}